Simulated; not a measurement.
{"material": "amorphous SiO₂/largely crystalline HfO₂ with an oxide layer of 50% Mg and 50% Po, at 10.9×10¹⁴ cations/cm²", "family": "thinner and thicker dipole layers between amorphous silica and largely crystalline hafnia", "design": {"dopant": "Mg", "codopant": "Po", "share": 50, "cations": 12}, "added_cations_1e14_per_cm2": {"Mg": 5.44, "Po": 5.44}, "method": "Learned potentials made this structure. NEP89 quenched the two films, and PET-MAD relaxed them, and then, with every mass set to 25 u, melted the middle of the stack at 5000 K, held it at 3200 K for 4.5 ps, cooled it to 1400 K in 9 ps and then to 100 K, and relaxed it. r²SCAN at 500 eV (PAW, Γ point, dipole correction) then relaxed it for up to 12 steps, towards 0.12 eV/Å. Atoms tagged 0 stayed where the potentials put them, and those tagged 2 moved as one body. The undoped stacks' and crystalline oxides' values were calculated beforehand in the DFT code, with the same PAW files. A threshold shift is the vacuum step of a blank, which is the same stack with a layer of HfO₂, less this stack's. The blank's layer has as many cations as this one. What HSE06 adds to the blank is taken from a blank with eight. No cell was tested for whether bonds still join the silica to the hafnia.", "check_against_measurements": "At this dose the method failed its check. With La, Al and Y, mean shifts from the blank were 0.37 V off, where predicting no shift gives 0.29, though the three came out in the measured order. From the stack with no layer, which wasn't the check's zero, they were 0.20 V off. The measured values were interpolated or scaled from other doses, and the other elements and quantities are unchecked at this one. Measured with Mg alone, in other stacks: −0.2 V (Ritzenthaler et al., ICICDT 2015) and −0.5 V (Sato et al., VLSI Symposium 2008), both at unknown doses. No measured shift was compared for Po.", "limits": "There is no silicon channel, gate metal or fixed charge, and the layer was put at the interface by hand. The potentials have no explicit long-range electrostatics. PET-MAD's energies favour large dipoles more than r²SCAN's do, so it probably exaggerates differences between layers. The slab's free faces can set its gap. The melt's height is fixed by an assumed volume for each oxide, which the added thickness mostly repeats.", "note": "This is one small glass. Its step scatters from glass to glass by 0.6 to 1.2 V, depending on the layer, so only the mean of many is a prediction. A state's shares are as the DFT code divides it among the atoms, and another division would give other shares.", "zero_of_the_shifts": "The blank only adds HfO₂ to HfO₂, which should shift nothing, yet its vacuum step lies 0.41 ± 0.05 V from that of the stack with no layer, for an unknown cause. So the zero of these shifts is unsure by about that much, and those from the blank were mostly more negative than the measured ones.", "threshold_shift_of_all_cells_V": {"mean": -0.661, "standard_error": 0.072, "cells": 127, "mean_from_the_stack_with_no_layer": -0.252}, "r2SCAN": {"vacuum_step_hafnia_less_silica_eV": -0.833, "slab_gap_eV": 2.757, "highest_filled_state_shares": {"O": 0.95, "Si": 0.0, "Hf": 0.04, "Mg": 0.0, "Po": 0.0}, "lowest_empty_state_shares": {"O": 0.48, "Si": 0.03, "Hf": 0.01, "Mg": 0.02, "Po": 0.46}, "threshold_shift_V": -1.958, "largest_force_left_eV_per_angstrom": 0.223, "dopants": {"Mg": {"effective_coordination_number": 4.3, "oxygen_bond_angstrom": 2.048, "share_of_its_oxygens_on_Si": 0.32, "share_of_its_oxygens_on_Hf": 0.5}, "Po": {"effective_coordination_number": 4.02, "oxygen_bond_angstrom": 2.127, "share_of_its_oxygens_on_Si": 0.26, "share_of_its_oxygens_on_Hf": 0.52}}, "Si_O_Si_bridges": 43, "oxygens_on_one_Si": 10, "O_O_bonds": 0}, "structure_from_the_learned_potentials": {"cell_angstrom": [10.5, 10.5, 30.0], "elements": "O O O O O O Si O O O O Si O Si O O O O O O Si Si O O O Si O O Si Si O O Si O O O Si Si O O O Si O Si O Si O O O O O Si Si Si O O Si Si O Si O Si O Si O O O Si O O O Si O Hf Hf O O Hf O Hf Hf O O Hf O O Hf O O O O O Hf Hf Hf O O O O O O Hf O Hf O O O Hf O Hf O Hf Hf Hf O O Hf O O O O O O Hf O O O O O O O O Hf O O O Hf Hf O O Hf Hf O O O O O Mg O O O O O Po Mg Po Po Mg Mg O O Po Po O Po Mg O Mg O O O O O O", "tags": "011100101001001010101011100101000010110010110100011001110010010011011101122211221122222221111111222122221222111221111121211112221121122121222111111111111111111111111111111111", "positions_angstrom": [[5.513, 0.102, 5.597], [9.659, 0.629, 9.902], [0.484, 6.178, 12.789], [6.596, 7.159, 10.207], [1.048, 9.253, 6.361], [4.401, 6.578, 8.485], [4.35, 3.396, 9.744], [0.268, 1.223, 5.556], [3.808, 3.87, 13.571], [9.171, 1.807, 7.542], [7.974, 6.078, 5.428], [7.877, 1.9, 13.205], [6.774, 4.021, 6.406], [9.333, 6.546, 8.17], [8.508, 0.578, 12.366], [2.059, 8.61, 8.674], [8.65, 8.833, 10.977], [5.366, 3.629, 8.488], [9.202, 6.609, 9.778], [2.837, 3.448, 9.048], [5.263, 7.6, 9.406], [8.251, 4.642, 6.206], [4.616, 4.472, 10.933], [7.926, 5.462, 14.559], [0.102, 0.264, 14.826], [6.03, 10.327, 8.611], [4.247, 4.987, 6.443], [6.392, 0.246, 10.138], [10.263, 1.562, 8.695], [2.578, 8.579, 10.209], [8.074, 7.434, 7.615], [4.642, 2.486, 6.189], [9.298, 1.867, 5.922], [9.106, 3.44, 5.484], [0.246, 10.093, 12.124], [2.879, 0.58, 6.096], [5.599, 1.086, 11.341], [1.61, 6.084, 11.66], [4.71, 0.629, 8.07], [7.489, 8.835, 5.501], [2.636, 0.892, 13.268], [4.408, 0.924, 6.48], [1.548, 7.609, 11.02], [3.273, 10.114, 12.472], [7.22, 0.104, 7.558], [4.321, 4.913, 12.494], [5.75, 8.758, 8.374], [9.016, 5.047, 7.596], [2.831, 7.26, 6.54], [1.622, 2.469, 11.294], [2.62, 10.009, 10.958], [1.318, 0.357, 6.476], [1.547, 7.996, 7.267], [1.511, 3.468, 10.03], [3.091, 5.989, 12.3], [1.317, 4.998, 10.511], [7.268, 7.373, 6.181], [4.265, 6.544, 6.863], [8.093, 6.515, 12.2], [5.257, 3.793, 6.875], [1.049, 0.831, 8.013], [7.095, 6.374, 13.511], [5.643, 7.14, 6.221], [7.098, 10.354, 5.946], [8.97, 3.08, 13.07], [4.12, 8.094, 10.422], [0.276, 7.023, 7.549], [9.34, 10.271, 11.239], [5.638, 5.766, 13.05], [0.205, 3.023, 9.2], [8.124, 0.929, 5.284], [8.114, 7.295, 10.78], [5.574, 1.56, 17.149], [0.424, 1.897, 24.285], [0.425, 7.152, 24.284], [5.677, 3.05, 24.707], [0.472, 4.825, 19.113], [9.106, 8.687, 19.399], [9.179, 8.301, 24.708], [9.176, 9.737, 23.18], [0.411, 0.914, 20.586], [9.164, 9.967, 21.064], [2.17, 8.299, 24.71], [7.424, 7.153, 24.288], [7.424, 0.647, 22.699], [3.924, 0.647, 22.697], [2.175, 4.486, 23.187], [5.675, 8.301, 24.716], [9.175, 5.859, 24.657], [4.076, 4.534, 19.137], [0.475, 2.283, 18.93], [2.153, 7.265, 20.89], [7.407, 0.812, 20.518], [2.158, 8.606, 19.277], [5.653, 3.038, 18.58], [0.191, 10.088, 19.067], [7.428, 3.374, 22.892], [3.925, 5.899, 22.702], [0.428, 5.89, 22.704], [3.236, 6.318, 15.66], [0.426, 3.364, 22.895], [3.924, 7.15, 24.288], [5.672, 0.609, 24.654], [2.174, 9.734, 23.178], [5.642, 10.067, 21.097], [0.425, 8.614, 22.885], [2.178, 5.857, 24.658], [5.676, 4.49, 23.183], [7.4, 9.846, 19.151], [3.945, 0.816, 20.559], [4.051, 9.92, 18.984], [5.674, 9.738, 23.184], [9.179, 4.488, 23.186], [7.325, 6.032, 20.559], [7.771, 7.16, 18.697], [5.699, 4.83, 21.147], [2.216, 3.487, 19.346], [2.199, 2.009, 20.811], [2.173, 3.046, 24.715], [7.302, 4.609, 19.003], [3.925, 3.372, 22.898], [9.15, 4.713, 20.958], [2.186, 4.715, 21.006], [3.985, 6.055, 20.568], [5.6, 7.077, 16.744], [9.174, 0.607, 24.652], [3.926, 8.621, 22.899], [0.424, 0.64, 22.7], [5.659, 4.452, 17.003], [5.697, 1.996, 20.379], [7.424, 5.9, 22.704], [8.734, 10.004, 16.727], [3.87, 0.466, 17.157], [9.175, 3.049, 24.712], [5.673, 5.859, 24.656], [2.042, 9.66, 17.334], [7.425, 1.903, 24.281], [0.413, 6.214, 20.624], [7.424, 8.621, 22.897], [2.174, 0.604, 24.651], [3.924, 1.899, 24.283], [9.178, 3.464, 19.268], [2.189, 9.966, 20.91], [9.145, 1.99, 20.728], [6.815, 7.829, 14.193], [7.667, 1.358, 14.726], [9.111, 7.282, 20.858], [0.945, 8.158, 13.259], [3.483, 7.158, 18.787], [2.878, 8.807, 13.347], [10.131, 8.051, 14.716], [7.68, 2.102, 18.598], [5.666, 7.231, 20.475], [4.576, 7.793, 14.954], [7.442, 1.139, 16.744], [0.454, 5.338, 16.847], [8.791, 9.522, 14.739], [2.714, 4.438, 15.026], [9.666, 4.87, 13.678], [6.514, 2.042, 12.281], [0.388, 7.558, 18.988], [0.774, 1.551, 12.987], [0.63, 0.599, 16.91], [9.369, 4.085, 17.219], [7.233, 5.781, 16.984], [5.711, 8.837, 19.433], [0.682, 4.471, 14.997], [3.989, 5.764, 17.431], [3.669, 2.019, 18.756], [4.848, 10.476, 12.277], [4.555, 1.98, 10.498], [2.239, 4.349, 17.225], [4.615, 9.549, 15.99], [2.373, 1.506, 16.278]]}, "structure_after_r2SCAN": {"cell_angstrom": [10.5, 10.5, 30.0], "elements": "O O O O O O Si O O O O Si O Si O O O O O O Si Si O O O Si O O Si Si O O Si O O O Si Si O O O Si O Si O Si O O O O O Si Si Si O O Si Si O Si O Si O Si O O O Si O O O Si O Hf Hf O O Hf O Hf Hf O O Hf O O Hf O O O O O Hf Hf Hf O O O O O O Hf O Hf O O O Hf O Hf O Hf Hf Hf O O Hf O O O O O O Hf O O O O O O O O Hf O O O Hf Hf O O Hf Hf O O O O O Mg O O O O O Po Mg Po Po Mg Mg O O Po Po O Po Mg O Mg O O O O O O", "tags": "011100101001001010101011100101000010110010110100011001110010010011011101122211221122222221111111222122221222111221111121211112221121122121222111111111111111111111111111111111", "positions_angstrom": [[5.513, 0.102, 5.597], [9.57, 0.68, 9.867], [0.355, 6.173, 12.534], [6.587, 7.222, 10.192], [1.048, 9.253, 6.361], [4.401, 6.578, 8.485], [4.336, 3.41, 9.725], [0.268, 1.223, 5.556], [3.715, 4.065, 13.521], [9.171, 1.807, 7.542], [7.974, 6.078, 5.428], [7.826, 1.829, 13.124], [6.774, 4.021, 6.406], [9.333, 6.546, 8.17], [8.293, 0.431, 12.307], [2.059, 8.61, 8.674], [8.744, 8.847, 10.913], [5.366, 3.629, 8.488], [9.195, 6.594, 9.769], [2.837, 3.448, 9.048], [5.236, 7.621, 9.402], [8.251, 4.642, 6.206], [4.599, 4.508, 10.886], [7.752, 5.263, 14.247], [-0.159, 0.313, 14.578], [6.03, 10.327, 8.611], [4.247, 4.987, 6.443], [6.394, 0.267, 10.125], [10.263, 1.562, 8.695], [2.567, 8.672, 10.186], [8.074, 7.434, 7.615], [4.642, 2.486, 6.189], [9.298, 1.867, 5.922], [9.106, 3.44, 5.484], [0.24, 10.351, 12.062], [2.879, 0.58, 6.096], [5.591, 1.117, 11.296], [1.499, 6.18, 11.431], [4.71, 0.629, 8.07], [7.489, 8.835, 5.501], [2.684, 1.064, 13.115], [4.408, 0.924, 6.48], [1.471, 7.786, 11.01], [3.231, 10.273, 12.336], [7.22, 0.104, 7.558], [4.218, 5.042, 12.39], [5.75, 8.758, 8.374], [9.016, 5.047, 7.596], [2.831, 7.26, 6.54], [1.51, 2.914, 11.434], [2.622, 10.155, 10.816], [1.318, 0.357, 6.476], [1.547, 7.996, 7.267], [1.483, 3.612, 9.972], [2.972, 6.066, 12.084], [1.293, 5.224, 10.149], [7.268, 7.373, 6.181], [4.265, 6.544, 6.863], [8.066, 6.577, 12.126], [5.257, 3.793, 6.875], [1.049, 0.831, 8.013], [7.005, 6.369, 13.371], [5.643, 7.14, 6.221], [7.098, 10.354, 5.946], [9.031, 2.892, 12.905], [4.094, 8.146, 10.415], [0.276, 7.023, 7.549], [9.332, 10.333, 11.213], [5.49, 5.998, 12.869], [0.209, 3.017, 9.197], [8.124, 0.929, 5.284], [8.121, 7.353, 10.714], [5.169, 1.882, 16.67], [-0.032, 2.432, 23.737], [-0.031, 7.687, 23.735], [5.221, 3.585, 24.158], [0.049, 5.345, 18.586], [8.669, 9.197, 18.763], [8.722, 8.836, 24.16], [8.72, 10.272, 22.631], [-0.021, 1.465, 20.083], [8.644, 10.484, 20.464], [1.714, 8.834, 24.161], [6.968, 7.688, 23.74], [6.968, 1.182, 22.15], [3.468, 1.182, 22.148], [1.719, 5.021, 22.638], [5.219, 8.836, 24.167], [8.719, 6.394, 24.108], [3.669, 5.015, 18.669], [0.048, 2.807, 18.395], [1.686, 7.826, 20.392], [6.961, 1.318, 19.986], [1.724, 9.126, 18.795], [5.2, 3.469, 17.992], [-0.246, 10.655, 18.558], [6.972, 3.909, 22.343], [3.469, 6.434, 22.153], [-0.028, 6.425, 22.155], [2.868, 6.778, 15.156], [-0.03, 3.899, 22.346], [3.468, 7.685, 23.739], [5.216, 1.144, 24.105], [1.718, 10.27, 22.63], [5.212, 10.582, 20.521], [-0.031, 9.149, 22.337], [1.721, 6.392, 24.109], [5.22, 5.025, 22.634], [6.908, 10.419, 18.457], [3.508, 1.337, 20.02], [3.581, 10.431, 18.444], [5.218, 10.273, 22.636], [8.722, 5.023, 22.637], [6.891, 6.56, 20.034], [7.437, 7.575, 18.131], [5.264, 5.386, 20.612], [1.799, 4.034, 18.843], [1.776, 2.545, 20.279], [1.717, 3.581, 24.166], [6.815, 5.08, 18.479], [3.469, 3.908, 22.349], [8.694, 5.248, 20.402], [1.746, 5.273, 20.471], [3.566, 6.568, 20.054], [5.165, 7.516, 16.529], [8.718, 1.142, 24.104], [3.47, 9.156, 22.35], [-0.032, 1.175, 22.152], [5.166, 4.869, 16.465], [5.232, 2.517, 19.836], [6.968, 6.435, 22.156], [8.58, 9.948, 16.542], [3.39, 0.945, 16.594], [8.719, 3.584, 24.163], [5.217, 6.394, 24.108], [1.578, 10.23, 16.877], [6.969, 2.438, 23.733], [-0.039, 6.763, 20.089], [6.968, 9.156, 22.349], [1.717, 1.14, 24.102], [3.468, 2.434, 23.734], [8.736, 3.982, 18.764], [1.737, 10.514, 20.383], [8.714, 2.523, 20.221], [6.882, 7.741, 14.261], [7.569, 1.336, 14.644], [8.672, 7.822, 20.295], [0.919, 8.13, 13.18], [2.998, 7.646, 18.283], [2.767, 8.958, 13.174], [10.028, 8.027, 14.567], [7.256, 2.572, 18.113], [5.247, 7.759, 19.859], [4.333, 8.118, 14.645], [7.013, 1.142, 16.62], [0.067, 5.774, 16.343], [8.646, 9.464, 14.56], [2.431, 4.642, 14.81], [9.475, 4.847, 13.316], [6.482, 2.113, 12.217], [-0.036, 8.097, 18.431], [0.799, 1.744, 13.063], [0.125, 1.103, 16.536], [8.911, 4.657, 16.762], [6.807, 6.176, 16.558], [5.232, 9.367, 18.834], [0.396, 4.613, 14.693], [3.56, 6.232, 16.998], [3.195, 2.514, 18.155], [4.845, 10.494, 12.225], [4.52, 1.995, 10.486], [1.886, 4.874, 16.808], [4.125, 9.912, 15.559], [1.841, 1.999, 15.639]]}, "run_times": ["melt and quench of 2 cells with the learned potential PET-MAD, 64 runs (174 atoms): 2,159 to 5,844 s each on 4 vCPUs (AMD EPYC, Intel Xeon).", "r²SCAN relaxation, 128 runs (174 atoms): 508 to 2,954 s each on 16 vCPUs (AMD EPYC, Intel Xeon).", "HSE06 single point, 4 runs (174 atoms): 959 to 1,443 s each on 16 vCPUs (AMD EPYC)."]}